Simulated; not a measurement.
{"formula": "Pb2(CN2)Cl2", "space_group": "C2/m", "property": "refractive index and optical absorption", "method": {"name": "r²SCAN by independent particles, moved to HSE06's gap, without excitons, local fields, phonons or spin–orbit coupling", "program": "dft", "known_error": "In our tests on 54 crystals with direct gaps over 1.2 eV, it missed the refractive index measured below the gap by 3% on average, while Abbe numbers were about a quarter too high, and absorption near the edge was often only half the measured."}, "notes": ["Local fields, which are strong in a molecule or a molecular ion, would lower the index most along its bonds, and can halve the birefringence. If p, d or f levels of Pb form a band edge, spin–orbit coupling mixes them, which can brighten a weak or forbidden transition, though not one that parity forbids, and can shrink the spread between polarisations.", "The onsets share the error of HSE06's gap. In our tests on ten halides of Tl or Pb, HSE06 without spin–orbit coupling missed the measured gap by 0.3 eV on average, either way.", "In our tests on five halides of Tl or Pb, HSE06's gap with the coupling was 0.4 to 1.0 eV narrower than the measured one.", "Coordinates of k are in the reciprocal axes of the conventional cell.", "The remaining notes are on the crystal's structure and ground state.", "Without spin–orbit coupling, the gap in r²SCAN of a halide of Tl or Pb is typically about 10% too narrow.", "With spin–orbit coupling a gap in r²SCAN is usually too narrow, so it needn't be nearer the real one than the gap without."], "caution": "Some of these results are doubtful; see the notes after them.", "values": {"refractive_index_at_long_wavelengths": 2.2, "electronic_permittivity": 4.85, "refractive_index_at_589_nm": 2.3, "refractive_index_at_589_nm_by_polarisation": {"at 19° from c": 2.12, "along b": 2.17, "at 11° from a": 2.59}, "birefringence_at_long_wavelengths": 0.411, "birefringence_at_589_nm": 0.475, "abbe_number": 16, "onset_of_direct_absorption_at_1_per_μm_eV": 3.98, "onset_above_band_gap_eV": 0.74, "onset_of_direct_absorption_at_10_per_μm_eV": 4.29, "direct_absorption_at_589_nm_per_μm": 0, "efficiency_of_an_ideal_solar_cell_0.5_μm_thick_by_direct_absorption_percent": 0.4}, "structure": {"cell": {"a": 9.708, "b": 4.154, "c": 7.544, "beta": 97.94}, "sites": [["Pb", "4i", 0.3116, 0, 0.2236], ["C", "2a", 0, 0, 0], ["N", "4i", 0.119, 0, 0.9615], ["Cl", "4i", 0.3721, 0, 0.6614]], "relaxed_in": "r²SCAN", "starting_structure": "a calculated one, made by putting other elements into a structure from the Materials Project or the Crystallography Open Database and relaxing it with the learned potential PET-OMat"}, "ground_state": {"method": "r²SCAN", "program": "dft", "energy_above_hull_meV_per_atom": 0, "magnetic_order": "none"}, "notes_on_the_results": {"notes": ["Every transition is moved up by 0.46 eV, which makes the least direct gap 3.24 eV, as in HSE06. That is also its band gap.", "The transition across r²SCAN's least direct gap, at the zone-boundary point k = (1, 0, −0.5), is forbidden or nearly so: its Kane energy 2|p|²/m is under 0.01 eV. The first transition at that point whose mean Kane energy is 1 eV or more lies 1.05 eV higher.", "Direct absorption that is under 1 per μm, but can still matter in a thick piece, begins at the least direct gap of 3.24 eV.", "Some polarisation reaches 1 per μm at 3.97 eV, and at 4.07 eV all of them do, a spread of 0.11 eV. The first polarisation lies at 32° from a and the last at 41° from c, 73° apart.", "Up to 10 eV, the mean ε₂, smoothed by 0.1 eV, has peaks of 8.0 at 5.3 eV and 8.4 at 6.1 eV.", "Spin–orbit coupling, which is left out, narrows the least direct gap by 0.31 eV, and may move the onsets by as much. A solar cell's efficiency could be far from this one."]}, "run_times": {"this_property": ["HSE06 single point with band energies (7 atoms, 81 k-points, bands at 6 k-points): 15 s on 16 vCPUs (Intel Xeon).", "r²SCAN single point with independent-particle optics (7 atoms, 120 k-points, 60-point k-mesh for the optics, 58 bands, k·p interpolation between the k-points): 30 s on 4 vCPUs (Intel Xeon).", "r²SCAN single point with independent-particle optics (7 atoms, 120 k-points, 1 k-point for the optics, 14 empty bands): 12 s on 4 vCPUs (Intel Xeon).", "Together these used 6.8 vCPU-minutes."]}}